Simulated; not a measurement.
{"formula": "CuCr2Te4", "space_group": "Fd-3m", "property": "band gap", "method": {"name": "HSE06, without phonons or spin–orbit coupling", "program": "dft", "known_error": "In our tests HSE06 left no gap in two magnets that are measured to have one of about 1 eV or more."}, "notes": ["The calculation keeps the crystal's symmetry, so it could miss a gap that needs orbitals or charges to order, or atoms to pair.", "The remaining notes are on the crystal's structure and ground state.", "r²SCAN+rVV10 can give a metal moments that are too large, or that the real one lacks, and can choose the wrong order."], "values": {"band_gap_eV": 0.0}, "structure": {"origin_choice": 2, "cell": {"a": 11.141}, "sites": [["Cu", "8a", 0.125, 0.125, 0.125], ["Cr", "16d", 0.5, 0.5, 0.5], ["Te", "32e", 0.2562, 0.2562, 0.2562]], "relaxed_in": "r²SCAN+rVV10", "starting_structure": "a calculated one from the Materials Project"}, "ground_state": {"method": "r²SCAN+rVV10", "program": "dft", "energy_above_hull_meV_per_atom": 0, "band_gap_eV": 0.0, "band_gap_with_spin_orbit_eV": 0.0, "magnetic_order": "ferromagnetic"}, "notes_on_the_results": {"notes": ["Neither spin has a gap at the Fermi level in HSE06."]}, "run_times": {"this_property": ["HSE06 single point with band energies (14 atoms, 4×4×4 k-mesh, bands at 3 k-points, spin-polarised): 4.4 min on 16 vCPUs (AMD EPYC).", "HSE06 single point with band energies (14 atoms, 4×4×4 k-mesh, bands at 3 k-points, spin-polarised): 2.5 min on 32 vCPUs (AMD EPYC).", "PBEsol+U single point, 6 runs (14 atoms, 2×2×2 k-mesh, spin-polarised): 6 to 14 s each on 4 vCPUs (AMD EPYC), summing to 60 s.", "PBEsol+U search for the lowest filling of the orbitals (14 atoms, 2×2×2 k-mesh, spin-polarised, light settings): 92 s on 4 vCPUs (AMD EPYC).", "Together these used 2.7 vCPU-hours."]}}